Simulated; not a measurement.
{"formula": "CaWO4", "space_group": "I4_1/a", "property": "Seebeck coefficient against doping and temperature", "of": {"carriers": "electrons"}, "method": {"name": "Boltzmann equation at a constant relaxation time, on HSE06's bands with spin–orbit coupling, as our own script fitted them to its levels and r²SCAN's", "program": "The DFT code and BoltzTraP2 26.3.1", "known_error": "In our only tests with gaps over 1 eV in r²SCAN, on three oxides and TiCoSb, whose gaps reach 2.2 eV, it fell short of all 14 measured coefficients, typically by a third."}, "notes": ["BoltzTraP2 interpolated the bands from 63 k-points that symmetry leaves distinct, and misses further points near the edges by about 1 meV.", "Each mass is that of one parabolic band with as many electrons and the same conductivity or Seebeck coefficient.", "The values without an axis are for grains of all orientations side by side.", "While one sign of carrier conducts, the coefficient depends on how the relaxation time changes with energy, and not on its length. The second set of values has scattering in proportion to the density of states, which in doped crystals missed measurements by more, nearly always falling short, and sometimes had the wrong sign.", "Doping only moves the Fermi level in the static crystal's bands, which is crude at 10²¹ per cm³. Phonon drag and polarons are left out, and whether the crystal can be so doped or so heated isn't calculated.", "The remaining notes are on the crystal's structure and ground state.", "In a wide-gap oxide of Ti, V, Nb, Ta, Mo or W, the gap in r²SCAN is typically 0 to 15% below the measured edge of absorption, by our tests."], "caution": "Some of these results are doubtful; see the notes after them.", "structure": {"origin_choice": 2, "cell": {"a": 5.243, "c": 11.341}, "sites": [["Ca", "4a", 0, 0.25, 0.125], ["W", "4b", 0, 0.25, 0.625], ["O", "16f", 0.1535, 0.0087, 0.711]], "relaxed_in": "r²SCAN", "starting_structure": "a calculated one from the Materials Project"}, "values": {"net_doping_per_cm3": [1e+18, 1e+19, 1e+20, 1e+21], "seebeck_coefficient_microvolt_per_K": {"300 K": [-658, -460, -266, -109], "600 K": [-761, -562, -366, -181], "900 K": [-810, -612, -414, -221]}, "seebeck_coefficient_with_scattering_by_density_of_states_microvolt_per_K": {"300 K": [-597, -399, -207, -44], "600 K": [-689, -490, -294, -109], "900 K": [-747, -548, -351, -160]}, "seebeck_coefficient_by_axis_microvolt_per_K": {"a": {"300 K": [-655, -457, -263, -107], "600 K": [-760, -562, -365, -182], "900 K": [-811, -613, -415, -222]}, "c": {"300 K": [-670, -472, -278, -115], "600 K": [-762, -564, -366, -178], "900 K": [-808, -610, -412, -217]}}, "conductivity_over_relaxation_time_1e18_per_ohm_m_s": {"300 K": [0.0077, 0.077, 0.76, 6.6], "600 K": [0.0057, 0.057, 0.56, 4.9], "900 K": [0.0042, 0.042, 0.41, 3.8]}, "conductivity_over_relaxation_time_by_axis_1e18_per_ohm_m_s": {"a": {"300 K": [0.0092, 0.092, 0.9, 7.6], "600 K": [0.0067, 0.066, 0.66, 5.8], "900 K": [0.0049, 0.049, 0.48, 4.4]}, "c": {"300 K": [0.0048, 0.048, 0.48, 4.6], "600 K": [0.0037, 0.037, 0.37, 3.3], "900 K": [0.0027, 0.027, 0.27, 2.5]}}, "fermi_level_above_the_conduction_band_bottom_eV": {"300 K": [-0.13, -0.07, -0.01, 0.08], "600 K": [-0.33, -0.21, -0.09, 0.04], "900 K": [-0.56, -0.39, -0.21, -0.02]}, "conductivity_mass_in_electron_masses": {"300 K": [3.7, 3.7, 3.7, 4.3], "600 K": [5.0, 5.0, 5.0, 5.7], "900 K": [6.8, 6.8, 6.8, 7.5]}, "seebeck_mass_in_electron_masses": {"300 K": [3.6, 3.6, 3.6, 4.0], "600 K": [4.0, 4.0, 4.0, 4.1], "900 K": [3.9, 3.9, 3.9, 3.8]}, "highest_power_factor_over_relaxation_time_1e10_W_per_m_K2_s": {"300 K": 7.8, "600 K": 16, "900 K": 18}, "doping_at_that_power_factor_per_cm3": {"300 K": 7e+20, "600 K": 1e+21, "900 K": 1e+21}, "seebeck_coefficient_at_that_power_factor_microvolt_per_K": {"300 K": -126, "600 K": -181, "900 K": -221}, "gap_of_these_bands_eV": 5.67}, "ground_state": {"method": "r²SCAN", "program": "dft", "energy_above_hull_meV_per_atom": 0, "magnetic_order": "none"}, "notes_on_the_results": {"notes": ["The bands are r²SCAN's, corrected by a fit to HSE06's own levels at 40 k-points. Near the edges the fit misses a point that is left out of it by about 1 meV, on average.", "The bands have a gap of 5.67 eV, against a gap of 4.56 eV in r²SCAN with spin–orbit coupling.", "Within 0.3 eV of their bottom, the conduction bands have minima at Γ (one valley), at the zone-boundary point k = (0, 0, 1) (one valley, 0.20 eV higher) and at the zone-boundary point k = (0.5, 0.5, 0) (one valley, 0.25 eV higher). Here k is in the reciprocal axes of the conventional cell. Valleys with a barrier of under 15 meV between them count as one.", "The highest power factor is sought among the dopings of 10¹⁷ to 10²¹ per cm³ that give the coefficient the carriers' own sign, and leave the Fermi level within 0.5 eV of the gap. At 600 and 900 K it is still rising at one of those limits.", "The remaining notes are on the crystal's structure and ground state.", "The crystal's relaxation began in space group C2/c with 12 atoms in the primitive cell, and ended within 0.03 Å of the higher symmetry of space group I4_1/a.", "An estimate puts this formula's other structure higher. It rests on a stored DFT result in the DFT code's r²SCAN+rVV10, shifted by a fit to the scale of the DFT code's r²SCAN. Only the shift depends on a structure that a learned potential relaxed."]}, "run_times": {"this_property": ["r²SCAN+SOC single point with band energies, 3 runs (12 atoms, 75 k-points): from 15 s (bands at 39 k-points) to 19 s (bands at 52 k-points) on 16 vCPUs (AMD EPYC), summing to 52 s.", "Gaussian-process model of a hybrid's correction to the bands, 3 runs: 1 to 2 s each on 4 vCPUs (AMD EPYC), summing to 4 s.", "HSE06+SOC single point with band energies, 2 runs (12 atoms, 32 k-points, light settings): 5.0 min (bands at 14 k-points) and 7.1 min (bands at 18 k-points) on 16 vCPUs.", "BoltzTraP2, band interpolation and Boltzmann transport (12 atoms, 11 bands, 63 irreducible k-points): 5 s on 4 vCPUs (AMD EPYC).", "BoltzTraP2, band interpolation and search for valleys (12 atoms, 11 bands, 63 irreducible k-points): 2 s on 4 vCPUs (AMD EPYC).", "Together these used 3.5 vCPU-hours."]}}